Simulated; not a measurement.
{"material": "amorphous Zn₀.₈Zr₀.₂O₁.₂ on GaN", "family": "amorphous insulators on GaN and silicon carbide", "design": {"channel": "GaN", "host": "Zn", "guest": "Zr", "share": 0.2, "nitrogen": 0}, "what": "band alignment of amorphous Zn₀.₈Zr₀.₂O₁.₂ on GaN(0001)", "method": "The line-up is the mean of 10 stacks in r²SCAN, and the insulator's edges are the median of 6 vibrating cells in dielectric-dependent PBE0. All were quenched with the learned potential PET-MAD. The channel's edges are HSE06's, with spin–orbit coupling. The code is our DFT code, but for the channel's lattice and spin–orbit shift and the permittivity, which are VASP's. The interfaces are abrupt, with no interlayer. A stack has a gap if r²SCAN gives it over 0.3 eV at its one k-point. The others are averaged in, and the barriers are unsound if they are the majority. The optical permittivity is from r²SCAN in VASP.", "check_against_measurements": {"summary": "Barriers for holes were compared with 18 photoemission values from three groups, mostly of simple oxides on GaN. A change of insulator within one group's values was 0.63 eV off, against 1.03 eV for predicting no change, but among the metal oxides alone it was hardly better than predicting no change. Barriers for electrons failed the same check (1.6 eV off, no better than no change), and oxynitrides, the interface's own dipole and the other properties are unchecked.", "properties": {"barrier for holes": {"bar": "missed, with an error in a change of 0.63 eV, where 0.5 was allowed and predicting no change gives 1.03", "least_change_taken_as_resolved": "0.65 eV"}}, "failed": {"barrier for electrons": "an error in a change of 1.63 eV, against a bar of 0.50 and 1.60 for predicting no change"}}, "known_limit": "Against 12 measured cases on GaN and SiC, ten of this method's conduction edges were within about 0.8 eV, as often high as low. MgO's was about 3 eV too low, and that of an oxide of Al and Ti 1.5 eV too high. So a change in the barrier for electrons between insulators was no better than predicting none.", "caveats": ["By our own rule, a cell is partly crystallised if its cations' strongest Bragg peak is over half a perfect crystal's. Glassy ones have 0.15 to 0.4 of it, and some lie between.", "The hybrid's gaps of these glasses can miss those of real films by about 2 eV either way. Silica's is 9.9 eV against a measured 8.9 (Afanas'ev and Stesmans, 2000), and MgO's barriers on GaN are 2.3 eV for holes and 0.1 for electrons, against a measured 1.2 and 2.8 (Supardan and colleagues, 2019)."], "against_photoemission": "This very pair wasn't compared. In the check's ZnO on GaN, the barrier for holes is 0.71 eV below one group's measured value. This design may miss by another amount.", "percent_of_stacks_with_a_gap": 100.0, "channel_gap_ev": 3.154, "values": {"electron_barrier_ev": 0.012, "hole_barrier_ev": 0.669, "insulator_gap_ev": 3.835, "density_g_cm3": 5.389, "optical_permittivity": 4.108}, "standard_errors_of_sampling": {"electron_barrier_ev": 0.062, "hole_barrier_ev": 0.047, "insulator_gap_ev": 0.052, "density_g_cm3": 0.032, "optical_permittivity": 0.031}, "partly_crystallised_but_counted_with_the_rest": {"stacks": "2 of 10", "cells_of_the_glass": "0 of 6"}, "definitions": "The barrier for holes is the channel's valence edge less the insulator's, and that for electrons is the insulator's conduction edge less the channel's. By our own rule, the glass's valence edge passes over one filled level for every 20 anions, which in oxides usually puts it 0.2 to 0.7 eV under the highest, and with nitrogen can put it further. Its conduction edge passes over up to as many empty levels that are spread over fewer than ten atoms.", "run_times": ["r²SCAN and HSE06 on the channel's crystal in our DFT code (4 atoms): 11 s on 16 vCPUs (Intel Xeon).", "melt, quench and vibrations of the glass with PET-MAD, 6 runs (132 atoms): 3,112 to 4,442 s each on 4 vCPUs (AMD EPYC).", "r²SCAN relaxation of the glass in our DFT code, 6 runs (132 atoms): 168 to 598 s each on 16 vCPUs (AMD EPYC).", "levels of the glass in our DFT code, once with HSE06 and twice with dielectric-dependent PBE0, 6 runs (132 atoms): 470 to 1,193 s each on 16 vCPUs (AMD EPYC, Intel Xeon).", "melt and quench of the insulator on the channel with PET-MAD, 10 runs (309 atoms): 808 to 10,649 s each on 16 vCPUs (AMD EPYC, Intel Xeon).", "r²SCAN relaxation of the stack in our DFT code, 10 runs (399 atoms): 396 to 1,175 s each on 16 vCPUs (AMD EPYC, Intel Xeon)."]}